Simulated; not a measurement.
{"formula": "MnPdRuO6", "space_group": "C2/c", "property": "Mössbauer parameters", "of": {"nucleus": "99Ru"}, "method": {"name": "r²SCAN", "program": "dft", "known_error": "In our tests its isomer shifts missed 11 measured ones by 0.06 mm/s on average, of a range of 1.9."}, "notes": ["The parameters are for atoms at rest. Velocities are for the γ ray of 89.4 keV. They are calculated without the U, on the structure and in the magnetic order that r²SCAN+U gave. The coupling is eQVzz, for the excited level's tabulated quadrupole moment Q of +231 mb (Stone, IAEA, INDC(NDS)-0833, 2021).", "The hyperfine field rests on the calculated magnetic order, leaves out its orbital and dipolar parts, which can be as large, and isn't given as a value. In our tests on two oxides, with parallel spins, it was 0.9 and 2.9 times the measured one.", "The isomer shift is against Ru metal, from the density at the nucleus by a straight line that is fitted to the measured shifts of 11 sites. Four of those are complex ions, which we calculated in salts of our own choice. We haven't compared this nucleus's calculated couplings with measured ones.", "The gradients are those of the magnetic state, whose order, uneven filling of the orbitals or slight distortion can give a site a gradient or an asymmetry that the structure's symmetry forbids.", "The gradient at Ru depends on how its open d shell is filled, which spin–orbit coupling, left out here, can change. In our tests on four salts of Fe with nearly degenerate d orbitals, the splittings were mostly 1.6 to 3 times too large.", "The remaining notes are on the crystal's structure and ground state.", "r²SCAN+U can choose the wrong magnetic order, or give one to a crystal that really has none.", "With a U, an order of the d orbitals can distort a crystal far more than it really does."], "caution": "The crystal's structure or ground state is in some doubt; see the notes after the results.", "values": {"sites": {"Ru": {"isomer_shift_mm_per_s": 0.02, "quadrupole_coupling_mm_per_s": 0.23, "Vzz_1e21_V_per_m2": 3.0, "asymmetry": 0.62, "Vzz_axis": "at 72° to its shortest bond (to O)", "contact_hyperfine_field_T": null}}}, "structure": {"cell": {"a": 5.107, "b": 8.531, "c": 8.714, "beta": 93.69}, "sites": [["Mn", "4a", 0, 0, 0], ["Pd", "4e", 0, 0.331, 0.25], ["Ru", "4e", 0, 0.6646, 0.25], ["O", "8f", 0.1416, 0.4971, 0.6292], ["O", "8f", 0.1565, 0.1705, 0.6262], ["O", "8f", 0.1676, 0.1659, 0.124]], "relaxed_in": "r²SCAN+U (U = 1.7 eV on Mn)", "starting_structure": "a calculated one from the Alexandria database"}, "ground_state": {"method": "r²SCAN+U", "program": "dft", "energy_above_hull_meV_per_atom": 98, "magnetic_order": "ferrimagnetic", "kind_of_order_is_decided_in_this_method": false}, "notes_on_the_results": {"notes": ["At Ru the calculation gives a contact hyperfine field of +45.9 T, counted as positive along the crystal's net spin moment.", "By Löwdin's projections, Ru's d orbitals hold 6.01 electrons, and dxy + dx²−y² − (dxz + dyz)/2 − dz² is 0.00, with z along the axis of Vzz. These counts move charge from anions to cations, so they compare only between sites with like neighbours, and to about 0.03 electron. A positive imbalance makes Vzz more positive, but uneven p orbitals, which aren't counted, often outweigh it.", "The remaining notes are on the crystal's structure and ground state.", "The crystal's relaxation began in space group P-31c with 18 atoms in the primitive cell, and didn't keep that symmetry.", "The magnetic order is undecided, since the states that were compared may fill their orbitals differently.", "The electrons with a U may settle in several states, and this is the lowest that a search found in this cell.", "The crystal has moments on Ru, which has no U, and in our tests on such compounds the gap in r²SCAN+U was typically a third of HSE06's.", "The ground state leaves out spin–orbit coupling, which is strong on Ru, and can change or remove the moments, and with them the order and any gap."]}, "run_times": {"this_property": ["r²SCAN single point, 3 runs (36 atoms, spin-polarised): from 17 s (24 k-points) to 3.5 min (108 k-points) on 16 vCPUs, summing to 4.5 min.", "r²SCAN single point with electric field gradients (36 atoms, 108 k-points, spin-polarised): 2.2 min on 16 vCPUs (Intel Xeon).", "Together these used 1.8 vCPU-hours."]}}